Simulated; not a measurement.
{"formula": "Al7BN8", "space_group": "Cm", "property": "a dopant's or impurity's charge states, levels and formation energy", "of": {"defect": "Sn on Al's site", "site": ["Al", "4b", 0.3422, 0.2447, 0.1726]}, "series": ["Guests on Al's site in Al7BN8 (Cm)", "Sn on Al's site in different crystals"], "results": {"r²SCAN": {"method": {"name": "r²SCAN supercell at one k-point, searched from several starting structures in PBEsol, corrected for its size, and set against HSE06's band edges, with the energies of the states that are stable or nearly so from a larger supercell of 240 atoms", "program": "VASP 6.6.1 for the supercells and the alignment of the band edges, and our DFT code for the host's permittivities, gap in HSE06 and competing phases, with our own scripts for the search, the relaxations and the size correction", "known_error": "As it's run here, 16 levels of single donors were 0.12 eV from measured ones on average, or 39% of their mean depth. It gave no value for 4 more, which may be the harder ones. The tests of the method as it's run here weren't blind: the calculation, and our rules for which values count, were refined after results on those cases had been seen, though nothing was fitted to them. With earlier builds and no larger supercell, a blind test missed our pass mark on 20 donors, whose depths were 0.15 eV from measured ones on average (75% of the mean depth). Formation energies were checked only for 8 interstitial 3d metals in Si, and were 0.43 eV (16%) from measured ones on average, and mostly too low.", "formation_energies": "They are VASP's, all lowered by 0.08 eV, which is our DFT code's difference from it on single points at a charge of +1, each with its own elements. That is because VASP's PAW files here are lighter."}, "values": {"host_band_gap_in_HSE06_eV": 5.08, "stable_charges": [1, 0, -1], "transition_levels": [{"charges": "+1/0", "above_valence_band_eV": 3.87, "below_conduction_band_eV": 1.22}, {"charges": "0/-1", "above_valence_band_eV": 4.04, "below_conduction_band_eV": 1.05}], "formation_energy_with_fermi_level_at_valence_band_top_eV": {"+1": -0.66, "0": 3.21, "-1": 7.24}, "formation_energy_with_fermi_level_in_mid_gap_eV": 1.89, "growth_for_these_energies": {"favours_the_defect": "most", "chemical_potentials_from_elements_at_0_K_eV": {"Sn": 0.0, "Al": -2.23}, "in_equilibrium_with": ["the phases into which the crystal would decompose, in its place", "N₂ gas at 1000 K and 1 bar", "elemental Sn", "solid AlN from the Materials Project"]}, "unpaired_electrons": {"+1": 0, "0": 1, "-1": 0}, "capture_of_a_carrier": {"charge_before": 0, "captures": "hole", "zero_phonon_line_eV": 3.86, "relaxation_energy_eV": 1.28, "mean_phonon_energy_meV": 71, "huang_rhys_factor": 18.0, "classical_barrier_to_nonradiative_capture_eV": 1.31, "emission_peak_if_radiative_eV": 2.59, "emission_width_at_300_K_eV": 0.76}}, "bader_charges": {"method": "Bader's partition of r²SCAN's density in our DFT code, on VASP's structures and spins, in units of e. They are usually much smaller than formal charges.", "by_the_cell's_charge": {"+1": {"guest": 2.03, "atom_that_it_replaces": 2.5, "nearest_neighbours": [{"element": "N", "count": 4, "mean_charge": -2.16, "in_the_perfect_crystal": -2.45}]}, "0": {"guest": 1.55, "atom_that_it_replaces": 2.5, "nearest_neighbours": [{"element": "N", "count": 4, "mean_charge": -2.22, "in_the_perfect_crystal": -2.45}]}, "−1": {"guest": 1.03, "atom_that_it_replaces": 2.5, "nearest_neighbours": [{"element": "N", "count": 4, "mean_charge": -2.27, "in_the_perfect_crystal": -2.45}]}}}, "second_code": {"method": "Our DFT code repeated the stable states in r²SCAN as single points on VASP's structures and spins, with its own PAW files and its own energies of the elements. It then searched each for a lower electronic state, with the spin free and the atoms held. The structures, the band edges, any change in a larger supercell and any hydrogen-like estimate are taken from the first calculation, so those aren't checked.", "levels_above_valence_band": {"(+1/0)": {"VASP_eV": 3.87, "dft_eV": 3.87, "difference_as_percent_of_the_gap": 0.0}, "(0/−1)": {"VASP_eV": 4.04, "dft_eV": 4.02, "difference_as_percent_of_the_gap": -0.3}}, "formation_energy_from_the_elements_in_mid_gap": {"VASP_eV": 4.19, "dft_eV": 4.11, "difference_as_percent": -1.8}, "search_by_charge": {"+1": "It found no state more than 0.05 eV lower.", "0": "It found no state more than 0.05 eV lower.", "−1": "It found no state more than 0.05 eV lower."}}, "g0w0": {"method": "Our DFT code ran G₀W₀ from r²SCAN, without spin–orbit coupling, on the host's own cell, with a k-mesh of 3×3×3, and on the defect's closed shells, with the supercell's 96 sites and one k-point. A closed shell's quasiparticle gives the level with the atoms held, and our own code corrects that for the cell's size, taking its charge as a point. VASP's energy of the relaxation that follows is added where an electron leaves, and subtracted where one arrives. A level that takes several electrons at once is the mean of its steps. These levels weren't converged in the cell's size or checked against measurements, and a d or f level can depend strongly on the functional from which G₀W₀ starts.", "host's_gap_eV": 5.84, "levels": {"(+1/0)": {"r²SCAN's_level_as_percent_of_HSE06's_gap": 76, "G₀W₀'s_level_above_its_valence_band_eV": 4.26, "as_percent_of_its_gap": 73, "steps": [{"from_charge": 1, "to_charge": 0, "G₀W₀'s_level_with_the_atoms_held_eV": 5.44, "r²SCAN's_relaxation_energy_eV": 1.17, "change_in_a_larger_supercell_eV": -0.01}]}, "(0/−1)": {"r²SCAN's_level_as_percent_of_HSE06's_gap": 79, "G₀W₀'s_level_above_its_valence_band_eV": 4.23, "as_percent_of_its_gap": 72, "steps": [{"from_charge": -1, "to_charge": 0, "G₀W₀'s_level_with_the_atoms_held_eV": 3.21, "r²SCAN's_relaxation_energy_eV": 1.02, "change_in_a_larger_supercell_eV": 0.01}]}}}}, "HSE06": {"method": {"name": "HSE06 supercell at one k-point, with the atoms relaxed from where r²SCAN left them after a search in PBEsol, and corrected for its size, with r²SCAN's changes of energy in a larger supercell of 240 atoms", "program": "Our DFT code, after the semilocal runs in VASP 6.6.1, with our own scripts for the search, the relaxations and the size correction", "known_error": "As it's run here, 19 levels of single donors were 0.10 eV from measured ones on average, or 32% of their mean depth. It gave no value for 1 more, which may be the harder ones. The tests of the method as it's run here weren't blind: the calculation, and our rules for which values count, were refined after results on those cases had been seen, though nothing was fitted to them. With an earlier build of VASP, no larger supercell and the atoms held, a blind test missed our pass mark on 20 donors, whose depths were 0.13 eV from measured ones on average (59% of the mean depth)."}, "values": {"host_band_gap_eV": 5.04, "stable_charges": [1, 0, -1], "transition_levels": [{"charges": "+1/0", "above_valence_band_eV": 3.81, "below_conduction_band_eV": 1.23}, {"charges": "0/-1", "above_valence_band_eV": 3.86, "below_conduction_band_eV": 1.18}], "capture_of_a_carrier": {"charge_before": 0, "captures": "hole", "zero_phonon_line_eV": 3.81, "relaxation_energy_eV": 1.26, "mean_phonon_energy_meV": 76, "huang_rhys_factor": 16.7, "classical_barrier_to_nonradiative_capture_eV": 1.29, "emission_peak_if_radiative_eV": 2.55, "emission_width_at_300_K_eV": 0.77}}}, "DD-RSH-CAM": {"method": {"name": "DD-RSH-CAM supercell at one k-point, with the atoms relaxed from where r²SCAN left them after a search in PBEsol, and corrected for its size, with r²SCAN's changes of energy in a larger supercell of 240 atoms", "program": "Our DFT code, after the semilocal runs in VASP 6.6.1, with our own scripts for the search, the relaxations and the size correction", "known_error": "As it's run here, 20 levels of single donors were 0.15 eV from measured ones on average, or 50% of their mean depth, and mostly too deep. The tests of the method as it's run here weren't blind: the calculation, and our rules for which values count, were refined after results on those cases had been seen, though nothing was fitted to them. With an earlier build of VASP, no larger supercell and the atoms held, a blind test missed our pass mark on 17 donors, whose depths were 0.19 eV from measured ones on average (79% of the mean depth)."}, "values": {"host_band_gap_eV": 5.89, "stable_charges": [1, 0, -1], "transition_levels": [{"charges": "+1/0", "above_valence_band_eV": 4.4, "below_conduction_band_eV": 1.5}, {"charges": "0/-1", "above_valence_band_eV": 4.47, "below_conduction_band_eV": 1.42}], "capture_of_a_carrier": {"charge_before": 0, "captures": "hole", "zero_phonon_line_eV": 4.4, "relaxation_energy_eV": 1.29, "mean_phonon_energy_meV": 77, "huang_rhys_factor": 16.8, "classical_barrier_to_nonradiative_capture_eV": 1.86, "emission_peak_if_radiative_eV": 3.1, "emission_width_at_300_K_eV": 0.78}}}}, "agreement": "The functionals r²SCAN, HSE06 and DD-RSH-CAM agree that this defect can turn positive (a donor level) or negative (an acceptor level), and that it is stable at a charge of +1, 0 and −1. A level counts here however deep it is, and needn't dope the crystal. Of the levels that can be compared, (0/−1) differs most: r²SCAN, HSE06 and DD-RSH-CAM put it 80%, 77% and 76% of the way up their gaps, and differ by 4% of the gap. These results aren't independent: the hybrids start from r²SCAN's structures and spins, or from each other's, and try no other charge, and r²SCAN takes HSE06's band edges.", "formation_energy_from_the_elements_in_mid_gap": {"about": "The guest comes from its element at 0 K, and any atom that it replaces returns to its own, so no compound limits their chemical potentials. The Fermi level is in the middle of HSE06's gap, and each method has its own lowest charge there. The elements have r²SCAN's structures and magnetic orders in each method, but for weak moments and moves worth under 0.05 eV, and any change that r²SCAN found in a larger supercell is added in each. Unless it's noted otherwise, the r²SCAN and rev-vdW-DF2 values are VASP's, shifted by our DFT code's difference from it on single points in r²SCAN. The HSE06 value comes from the same code and supercells as its levels, with no dispersion forces. The rev-vdW-DF2 value comes from single points in VASP on r²SCAN's structures and spins, at each charge within 0.5 eV of the lowest in r²SCAN. HSE06's and rev-vdW-DF2's formation energies haven't been checked against measurements.", "r²SCAN": {"program": "VASP, shifted towards our DFT code", "charge": 1, "energy_eV": 4.11}, "HSE06": {"program": "our DFT code", "charge": 1, "energy_eV": 4.09, "by_charge_with_fermi_level_at_valence_band_top_eV": {"+1": 1.56, "0": 5.38, "−1": 9.24}}, "rev-vdW-DF2": {"program": "VASP, shifted towards our DFT code", "charge": 1, "energy_eV": 4.08}, "agreement": {"on_the_sign": "they agree", "spread_eV": 0.03, "spread_as_percent_of_the_mean_size": 1}}, "explaining_quantities": {"about": "These are for the first supercell, and the charges that came out stable, except those whose energy is only an estimate. Each functional relaxes from the last one's structure, and stops once it's predicted to gain under 8 meV more (16 in r²SCAN, after its first step), so distances may be a few hundredths of an Å off its own minimum, or still the last one's. One k-point can split bonds that should be equal, by as much as 6% for a soft centre in a narrow gap, and so a splitting of that size doesn't show a real distortion. A guest's move off its site may be false too. Orbitals are Kohn–Sham ones at the supercell's one k-point, which misses the band edges, and count from that functional's own valence-band top with no correction for the cell's charge, so they aren't transition levels. The nearest atoms needn't all be bonded.", "host_band_edges_on_r²SCAN's_structure_with_the_mean_potentials_aligned": {"r²SCAN": {"valence_band_top_eV": 0.0, "conduction_band_bottom_eV": 4.35}, "HSE06": {"valence_band_top_eV": -0.65, "conduction_band_bottom_eV": 4.43}}, "host_static_permittivity_in_r²SCAN_principal_values": [8.9, 9.5, 9.6], "r²SCAN": {"moments_and_shares": "within VASP's atomic spheres", "nearest_atoms_of_the_replaced_atom_Å": {"N": [1.85, 1.88, 1.93, 1.93]}, "by_charge": {"+1": {"no_atom_moved_in_this_functional": true, "nearest_atoms_Å": {"N": [2.01, 2.05, 2.06, 2.07]}, "guest_off_its_site_Å": 0.03, "largest_move_of_a_host_atom_Å": 0.16, "the_cell's_moment_μB": 0, "highest_filled_orbital": {"eV": -0.21, "percent_on_the_guest": 0}, "lowest_empty_orbital": {"eV": 4.25, "percent_on_the_guest": 24}}, "0": {"nearest_atoms_Å": {"N": [2.07, 2.08, 2.12, 2.12]}, "guest_off_its_site_Å": 0.21, "largest_move_of_a_host_atom_Å": 0.3, "the_cell's_moment_μB": 1, "moment_on_the_guest_μB": 0.14, "highest_filled_orbital": {"eV": 2.6, "percent_on_the_guest": 26}, "lowest_empty_orbital": {"eV": 3.85, "percent_on_the_guest": 27}}, "-1": {"nearest_atoms_Å": {"N": [2.11, 2.12, 2.15, 2.16]}, "guest_off_its_site_Å": 0.33, "largest_move_of_a_host_atom_Å": 0.38, "the_cell's_moment_μB": 0, "highest_filled_orbital": {"eV": 2.6, "percent_on_the_guest": 24}, "lowest_empty_orbital": {"eV": 4.85, "percent_on_the_guest": 22}}}}, "HSE06": {"moments_and_shares": "Hirshfeld's and Voronoi's, in our DFT code", "nearest_atoms_of_the_replaced_atom_Å": {"N": [1.85, 1.88, 1.93, 1.93]}, "by_charge": {"+1": {"nearest_atoms_Å": {"N": [2.0, 2.04, 2.05, 2.05]}, "guest_off_its_site_Å": 0.03, "largest_move_of_a_host_atom_Å": 0.14, "the_cell's_moment_μB": 0, "highest_filled_orbital": {"eV": -0.22, "percent_on_the_guest": 0}, "lowest_empty_orbital": {"eV": 5.12, "percent_on_the_guest": 16}}, "0": {"nearest_atoms_Å": {"N": [2.05, 2.08, 2.11, 2.12]}, "guest_off_its_site_Å": 0.19, "largest_move_of_a_host_atom_Å": 0.29, "the_cell's_moment_μB": 1, "moment_on_the_guest_μB": 0.22, "highest_filled_orbital": {"eV": 2.88, "percent_on_the_guest": 21}, "lowest_empty_orbital": {"eV": 4.65, "percent_on_the_guest": 19}}, "-1": {"nearest_atoms_Å": {"N": [2.1, 2.1, 2.14, 2.16]}, "guest_off_its_site_Å": 0.31, "largest_move_of_a_host_atom_Å": 0.38, "the_cell's_moment_μB": 0, "highest_filled_orbital": {"eV": 2.81, "percent_on_the_guest": 19}, "lowest_empty_orbital": {"eV": 5.59, "percent_on_the_guest": 9}}}}, "DD-RSH-CAM": {"moments_and_shares": "Hirshfeld's and Voronoi's, in our DFT code", "nearest_atoms_of_the_replaced_atom_Å": {"N": [1.85, 1.88, 1.93, 1.93]}, "by_charge": {"+1": {"nearest_atoms_Å": {"N": [1.99, 2.03, 2.05, 2.05]}, "guest_off_its_site_Å": 0.03, "largest_move_of_a_host_atom_Å": 0.14, "the_cell's_moment_μB": 0, "highest_filled_orbital": {"eV": -0.23, "percent_on_the_guest": 0}, "lowest_empty_orbital": {"eV": 6.07, "percent_on_the_guest": 14}}, "0": {"nearest_atoms_Å": {"N": [2.05, 2.07, 2.11, 2.12]}, "guest_off_its_site_Å": 0.19, "largest_move_of_a_host_atom_Å": 0.28, "the_cell's_moment_μB": 1, "moment_on_the_guest_μB": 0.21, "highest_filled_orbital": {"eV": 3.05, "percent_on_the_guest": 22}, "lowest_empty_orbital": {"eV": 5.65, "percent_on_the_guest": 18}}, "-1": {"nearest_atoms_Å": {"N": [2.1, 2.1, 2.13, 2.15]}, "guest_off_its_site_Å": 0.3, "largest_move_of_a_host_atom_Å": 0.37, "the_cell's_moment_μB": 0, "highest_filled_orbital": {"eV": 3.01, "percent_on_the_guest": 19}, "lowest_empty_orbital": {"eV": 6.52, "percent_on_the_guest": 8}}}}}, "structure": {"host": {"relaxed_in": "r²SCAN", "relaxed_by": "our DFT code", "cell": {"a": 9.766, "b": 6.092, "c": 7.183, "beta": 132.7}, "sites": [["Al", "2a", 0, 0, 0], ["Al", "2a", 0.0951, 0, 0.6771], ["Al", "2a", 0.5158, 0, 0.004], ["Al", "4b", 0.2637, 0.2519, 0.5113], ["Al", "4b", 0.3422, 0.2447, 0.1726], ["B", "2a", 0.5887, 0, 0.6741], ["N", "2a", 0.3234, 0, 0.0039], ["N", "2a", 0.4203, 0, 0.671], ["N", "2a", 0.7938, 0, 0.9766], ["N", "2a", 0.9055, 0, 0.6749], ["N", "4b", 0.0727, 0.2707, 0.5221], ["N", "4b", 0.1504, 0.2458, 0.1743]], "starting_structure": "an ordered model of a disordered alloy, made by putting other elements into a structure from the Materials Project or the Crystallography Open Database and relaxing it with the learned potential PET-OMat"}, "defect_in_r²SCAN": {"supercell_vectors_Å": [[9.766, 0.0, 0.005], [4.883, -9.137, 0.003], [-0.018, 0.0, -10.558]], "the_16_nearest_atoms_from_the_guest_by_charge_Å": {"+1": [["N", 0.67, -1.62, -0.98], ["N", -2.05, 0.0, -0.01], ["N", 0.58, -0.11, 1.98], ["N", 0.51, 1.66, -1.12], ["N", 2.93, 0.05, 0.0], ["Al", 2.41, 1.58, -0.94], ["Al", -0.03, -3.05, -0.02], ["Al", -2.45, 1.58, -0.93], ["B", -0.07, -1.52, 2.68], ["Al", -2.5, 0.04, 1.81], ["Al", -0.03, -1.53, -2.69], ["Al", 2.51, 0.02, 1.81], ["Al", 2.56, -1.53, -0.93], ["Al", -0.02, 1.58, 2.7], ["B", -0.08, 1.58, -2.7], ["Al", -2.58, -1.53, -0.95]], "0": [["N", 0.62, -1.69, -1.01], ["N", -2.07, -0.17, -0.1], ["N", 0.58, -0.4, 2.0], ["N", 0.51, 1.54, -1.37], ["Al", -0.02, 1.38, 2.53], ["Al", -0.03, 2.92, -0.09], ["N", 2.93, -0.11, -0.09], ["Al", 2.38, 1.41, -1.05], ["Al", -2.46, 1.4, -1.03], ["Al", 2.47, -0.17, 1.73], ["Al", -2.51, -0.14, 1.72], ["B", -0.06, -1.72, 2.63], ["B", -0.07, 1.43, -2.83], ["Al", -0.04, -3.17, -0.09], ["Al", 2.51, -1.67, -1.0], ["Al", -0.05, -1.66, -2.74]], "-1": [["N", -2.09, -0.27, -0.16], ["N", 0.58, -1.76, -1.05], ["N", 0.53, -0.6, 1.99], ["N", 0.47, 1.45, -1.53], ["Al", -0.03, 1.27, 2.39], ["Al", -0.04, 2.75, -0.13], ["Al", 2.31, 1.3, -1.1], ["Al", 2.39, -0.28, 1.67], ["N", 2.92, -0.22, -0.15], ["Al", -2.48, 1.3, -1.09], ["Al", -2.53, -0.26, 1.66], ["B", -0.08, -1.86, 2.6], ["Al", 2.46, -1.77, -1.05], ["B", -0.1, 1.34, -2.93], ["Al", -0.07, -3.25, -0.14], ["Al", -0.08, -1.74, -2.78]]}}}, "notes": {"on all the methods": ["Charges from +1 to −1 were calculated, in a supercell of 96 atoms whose images lie 9.8 Å apart. There, at one mean-value k-point, away from Γ, VASP relaxed 80 defect structures with PBEsol, and then, with r²SCAN, the best at each charge that the defect held. A relaxation stops, often at its first step in the second functional, once it is predicted to gain under 4 meV more in the first or 8 meV in the second (16 after its first step), and that gain is counted. One that runs out of steps may have up to 50 meV left. The size correction (after Kumagai and Oba) uses a static permittivity of 8.9 to 9.6 by axis. Of the structures in PBEsol, 12 began from random distortions on the reported site, at charges of +1, 0 and −1. Where PBEsol left other forms near the best there, the lowest few were relaxed in r²SCAN too. That stage found no clearly lower state that is counted. Each of three sites of Al had its own search through the charges. The numbers here are for the site Al5, on which the defect costs least in r²SCAN, to within 0.05 eV, at a charge of 0. Of the five sites that Al has, only three were calculated.", "The levels on the other sites are only for information, and are from r²SCAN's energies in the first supercell, counted from HSE06's valence-band top. On Al4 it costs 0.20 eV more in mid-gap, and has (+1/0) at 3.95 eV; (0/−1) at 4.10 eV. On Al3 it costs 0.38 eV more in mid-gap, and has (+1/0) at 4.05 eV; (0/−1) unsettled at 4.36 eV.", "Only the nearest neighbours are listed, so longer bonds may be left out.", "An element's sites are numbered in the order in which the structure lists them.", "Every value leaves out spin–orbit coupling, which in r²SCAN hardly changes the host's gap.", "The host was relaxed with its symmetry kept. On a coarser k-mesh that both codes took, VASP's gap with the supercell's PAW files differs from our DFT code's in HSE06 by −0.005 eV (−0.1%), and in DD-RSH-CAM by −0.019 eV (−0.3%).", "DD-RSH-CAM's share of exact exchange comes from the electronic permittivity in r²SCAN, and wasn't made self-consistent. Fitted to the screening in the random-phase approximation on r²SCAN's bands, its inverse range is 1.45 Å⁻¹.", "The search can still miss a lower structure. In 91 settled defects of a random sample, twelve further random starting structures at each charge that they held lowered the least energy at some Fermi level by over 0.1 eV in 11, in r²SCAN's first supercell. The median of those falls was 0.4 eV (17% of the gap), and the largest 1.9 eV. Counting unstable charges too, 27 of 424 states fell by over 0.1 eV. This record's values include no such further random structures.", "To scale any error here, 0.1 eV is 2% of this crystal's gap in HSE06. The tests and other runs of ours that the methods' notes cite mostly used earlier builds of the programs."], "on r²SCAN": ["Aligned by the mean electrostatic potential, HSE06's valence-band top lies 0.65 eV below r²SCAN's, and its conduction-band bottom 0.08 eV above r²SCAN's, whose gap is 4.35 eV with the supercell's settings. Unless it is said below, a deep level stays put while those edges move, so its depth changes by that edge's shift.", "With r²SCAN, VASP also relaxed the states that are stable or nearly so in a larger supercell, of 240 atoms whose images lie 14.4 Å apart, and corrected them likewise. That changed their energies by −0.02 eV at +1, −0.03 eV at 0 and −0.02 eV at −1. The results include those changes, while the structures and the relaxation that follows a capture are the first cell's. Any other charge takes the change of the nearest one that was repeated. Counting from the valence-band top, the first cell alone gave (+1/0) at 3.87 eV; (0/−1) at 4.03 eV.", "At a charge of +1, it has 4 N at 2.01 to 2.07 Å, where Al had 4 N at 1.85 to 1.93 Å. At a charge of 0, with one unpaired electron and 69% of the atoms' spin on two N and one Sn, it has 4 N at 2.07 to 2.12 Å, where Al had 4 N at 1.85 to 1.93 Å. At a charge of −1, it has 4 N at 2.11 to 2.16 Å, where Al had 4 N at 1.85 to 1.93 Å, and lies 0.3 Å off the site.", "These energies put the crystal 135 meV per atom above its competing phases of other formulas, so it is taken as level with them, which narrows the chemical potentials' range or fixes them.", "At a charge of 0 the defect can capture a hole from the valence-band top, which frees 3.86 eV. The atoms then move, by 2.5 amu^½ Å in mass-weighted distance, and give 1.28 eV to phonons, so the emission peaks at 2.59 eV. Of that relaxation, 0.24 eV is the correction for the cell's size, mostly for the ions' polarisation beyond it. The motion and its forces are only those within the cell. By the forces that set off that motion, the phonons' mean energy is 71 meV, and so the Huang–Rhys factor is 18. That makes the band 0.71 eV wide at half its height in the cold, and 0.76 eV at 300 K. The two states' parabolas cross 1.3 eV up, which is the classical barrier to capture without light. Any error in HSE06's gap passes into these energies. Stiff modes rule the phonons' mean energy, so the Huang–Rhys factor is a lower bound. In our tests of an earlier version of this method in GaN, emission peaks were 0.15 to 0.9 eV too low, or 4 to 26% of its gap.", "N₂ is taken as no richer than at 1000 K and 1 bar, and all else is at 0 K. With the Fermi level less than 0.66 eV above the valence-band top its energy is below zero, so it would form until it had pushed the Fermi level back. No growth is in equilibrium with so unstable a crystal. ", "The charge 0 is stable by only 0.09 eV, which is within this method's error, so it may not be stable at all. HSE06 often makes so wide a gap too narrow, by a few tenths of an eV or, in the widest, by over 2 eV, so levels may lie further from one edge or both than is given, and one just inside the true gap may be missed. The edges' error also passes into the formation energies of charged states, and of those with a shallow or localised carrier.", "The chemical potentials rest on energies at 0 K in r²SCAN, by our DFT code, of the elements, the host and any competing phases, each relaxed within its symmetry and searched for lower magnetic states in small cells. Those phases were picked from lists of known and predicted crystals by earlier calculations and learned potentials' estimates, so one may have been missed. Unmeasured cells that seem to be only the host with a little of the guest weren't counted."], "on HSE06": ["Our DFT code then relaxed the perfect cell and three of the defect's structures in HSE06, on the same lattice. The perfect cell's atoms moved by up to 0.01 Å, which gained 0.01 eV, and the defect's structures were given the same moves beforehand. The valence-band top and the gap of 5.04 eV are HSE06's by our DFT code for the crystal's own cell, whose atoms were relaxed likewise, but on a k-mesh and with its symmetry kept. That narrowed the gap by 0.04 eV.", "At each structure's end our DFT code searched for a lower electronic state, with the net spin free. The atoms were held in that search, so it can miss a state that is lower only once they have moved. For the states that count it found none more than 0.03 eV lower.", "With r²SCAN, VASP also relaxed the states that are stable or nearly so in a larger supercell, of 240 atoms whose images lie 14.4 Å apart, and corrected them likewise. That changed their energies by −0.02 eV at +1, −0.03 eV at 0 and −0.02 eV at −1. HSE06 wasn't run in that cell, and its energies at those charges are given the same changes. Any other charge takes the change of the nearest one that was repeated.", "As the Fermi level rises through the gap, the defect's charge goes from +1 to 0, then −1. (+1/0) lies 3.81 eV above the valence-band top and 1.23 eV below the conduction-band bottom. (0/−1) lies 3.86 eV above the valence-band top and 1.18 eV below the conduction-band bottom.", "Counting from the valence-band top, the study from r²SCAN's energies, in HSE06's gap of 5.08 eV on r²SCAN's structure, has (+1/0) at 3.86 eV; (0/−1) at 4.04 eV.", "At a charge of +1, it has 4 N at 2.00 to 2.05 Å, where Al had 4 N at 1.85 to 1.93 Å. At a charge of 0, with one unpaired electron and 54% of the atoms' spin on one Sn and two N, it has 4 N at 2.05 to 2.12 Å, where Al had 4 N at 1.85 to 1.93 Å. At a charge of −1, it has 4 N at 2.10 to 2.16 Å, where Al had 4 N at 1.85 to 1.93 Å, and lies 0.3 Å off the site.", "The defect's own relaxation in HSE06 gained 0.01 eV at +1, 0.02 eV at 0 and 0.02 eV at −1.", "At a charge of 0 the defect can capture a hole from the valence-band top, which frees 3.81 eV. The atoms then move, by 2.3 amu^½ Å in mass-weighted distance, and give 1.26 eV to phonons, so the emission peaks at 2.55 eV. Of that relaxation, 0.24 eV is the correction for the cell's size, mostly for the ions' polarisation beyond it. The motion and its forces are only those within the cell. By the forces that set off that motion, the phonons' mean energy is 76 meV, and so the Huang–Rhys factor is 17. That makes the band 0.73 eV wide at half its height in the cold, and 0.77 eV at 300 K. The two states' parabolas cross 1.3 eV up, which is the classical barrier to capture without light. Any error in HSE06's gap passes into these energies. Stiff modes rule the phonons' mean energy, so the Huang–Rhys factor is a lower bound. This hybrid's light, as it's calculated here, wasn't checked against measurement.", "The charge 0 is stable by only 0.02 eV, which is within this method's error, so it may not be stable at all. HSE06 often makes so wide a gap too narrow, by a few tenths of an eV or, in the widest, by over 2 eV, so levels may lie further from one edge or both than is given, and one just inside the true gap may be missed."], "on DD-RSH-CAM": ["Our DFT code then relaxed the perfect cell and three of the defect's structures in DD-RSH-CAM, on the same lattice. The perfect cell's atoms hardly moved. The valence-band top and the gap of 5.89 eV are DD-RSH-CAM's by our DFT code for the crystal's own cell, whose atoms were relaxed likewise, but on a k-mesh and with its symmetry kept. That hardly changed the gap. DD-RSH-CAM's share of exact exchange falls from 100% at short range to 23% at long range, which is the inverse of the crystal's electronic permittivity, and is half way between at 0.3 Å.", "At each structure's end our DFT code searched for a lower electronic state, with the net spin free. The atoms were held in that search, so it can miss a state that is lower only once they have moved. For the states that count it found none more than 0.03 eV lower.", "With r²SCAN, VASP also relaxed the states that are stable or nearly so in a larger supercell, of 240 atoms whose images lie 14.4 Å apart, and corrected them likewise. That changed their energies by −0.02 eV at +1, −0.03 eV at 0 and −0.02 eV at −1. DD-RSH-CAM wasn't run in that cell, and its energies at those charges are given the same changes. Any other charge takes the change of the nearest one that was repeated.", "As the Fermi level rises through the gap, the defect's charge goes from +1 to 0, then −1. (+1/0) lies 4.40 eV above the valence-band top and 1.50 eV below the conduction-band bottom. (0/−1) lies 4.47 eV above the valence-band top and 1.42 eV below the conduction-band bottom.", "Counting from the valence-band top, the study from r²SCAN's energies, in HSE06's gap of 5.1 eV, has (+1/0) at 3.86 eV; (0/−1) at 4.04 eV. That puts (+1/0) 1.22 eV and (0/−1) 1.05 eV below HSE06's conduction-band bottom.", "At a charge of +1, it has 4 N at 1.99 to 2.05 Å, where Al had 4 N at 1.85 to 1.93 Å. At a charge of 0, with one unpaired electron and 54% of the atoms' spin on one Sn and two N, it has 4 N at 2.05 to 2.12 Å, where Al had 4 N at 1.85 to 1.93 Å. At a charge of −1, it has 4 N at 2.10 to 2.15 Å, where Al had 4 N at 1.85 to 1.93 Å, and lies 0.3 Å off the site.", "The defect's own relaxation in DD-RSH-CAM gained 0.01 eV at +1, 0.02 eV at 0 and 0.03 eV at −1.", "At a charge of 0 the defect can capture a hole from the valence-band top, which frees 4.40 eV. The atoms then move, by 2.3 amu^½ Å in mass-weighted distance, and give 1.29 eV to phonons, so the emission peaks at 3.10 eV. Of that relaxation, 0.25 eV is the correction for the cell's size, mostly for the ions' polarisation beyond it. The motion and its forces are only those within the cell. By the forces that set off that motion, the phonons' mean energy is 77 meV, and so the Huang–Rhys factor is 17. That makes the band 0.74 eV wide at half its height in the cold, and 0.78 eV at 300 K. The two states' parabolas cross 1.9 eV up, which is the classical barrier to capture without light. Any error in DD-RSH-CAM's gap passes into these energies. Stiff modes rule the phonons' mean energy, so the Huang–Rhys factor is a lower bound. This hybrid's light, as it's calculated here, wasn't checked against measurement.", "The charge 0 is stable by only 0.03 eV, which is within this method's error, so it may not be stable at all."]}, "run_times": ["HSE06 single point, with a search for lower states, in our DFT code, 2 runs (96 atoms): 156 to 201 s each on 8 vCPUs (AMD EPYC, Intel Xeon).", "HSE06 relaxation, with a search for lower states, in our DFT code, 4 runs (96 atoms): 151 to 698 s each on 8 vCPUs (AMD EPYC, Intel Xeon).", "HSE06 band edges of the host in our DFT code (16 atoms): 18 s on 16 vCPUs (AMD EPYC).", "HSE06 relaxation of the host's own cell in our DFT code (16 atoms): 50 s on 8 vCPUs (AMD EPYC).", "HSE06 band edges of the host in our DFT code (16 atoms): 128 s on 8 vCPUs (Intel Xeon).", "DD-RSH-CAM single point, with a search for lower states, in our DFT code, 2 runs (96 atoms): 243 to 363 s each on 8 vCPUs (AMD EPYC, Intel Xeon).", "DD-RSH-CAM relaxation, with a search for lower states, in our DFT code, 4 runs (96 atoms): 151 to 2,069 s each on 8 vCPUs (AMD EPYC, Intel Xeon).", "DD-RSH-CAM band edges of the host in our DFT code (16 atoms): 27 s on 16 vCPUs (AMD EPYC).", "DD-RSH-CAM relaxation of the host's own cell in our DFT code (16 atoms): 93 s on 8 vCPUs (AMD EPYC).", "DD-RSH-CAM band edges of the host in our DFT code (16 atoms): 83 s on 8 vCPUs (AMD EPYC).", "HSE06 single point of a reference in our DFT code, 2 runs (1 to 2 atoms): 12 to 26 s each on 8 vCPUs (AMD EPYC).", "r²SCAN single point, with a search for lower states, in our DFT code, 4 runs (96 atoms): 30 to 134 s each on 8 vCPUs (AMD EPYC, Intel Xeon).", "r²SCAN single point of a reference in our DFT code, 2 runs (1 to 2 atoms): 3 to 5 s each on 8 vCPUs (AMD EPYC).", "G₀W₀ of the host in our DFT code (16 atoms): 20 s on 16 vCPUs (AMD EPYC).", "G₀W₀ of a doped supercell in our DFT code, 2 runs (96 atoms): 35 to 38 s each on 16 vCPUs (AMD EPYC)."]}